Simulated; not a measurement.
{"formula": "BaSr3Zn3", "space_group": "R-3m", "property": "Bader charges", "method": {"name": "r²SCAN, with Bader's analysis of the density", "program": "our DFT code", "known_error": "In our tests on over 100 crystals, our DFT code's and VASP's mean charges of an element differed by 0.01 e in the median, and by about 0.3 e at most, in perchlorates, where our DFT code's match a calculation with all the electrons."}, "notes": ["A Bader charge is not an oxidation state: in a salt it's usually smaller, and in an alloy it also counts how the atoms share the space.", "Our own script averages the atoms' charges, and gives any maximum of the density on a bond between two like atoms of a non-metal or metalloid to those atoms.", "Electrons between the atoms, as in an electride, count as an atom's unless the density has a maximum there.", "The remaining notes are on the crystal's structure and ground state.", "r²SCAN can give a metal moments that are too large, or that the real one lacks, and can choose the wrong order."], "caution": "The crystal's structure or ground state is in some doubt; see the notes after the results.", "values": {"mean_charges_e": {"Ba": 0.92, "Sr": 0.84, "Zn": -1.15}, "mean_basin_volumes_Å3": {"Ba": 42.4, "Sr": 40.8, "Zn": 39.4}}, "structure": {"cell": {"a": 8.956, "c": 24.434}, "sites": [["Ba", "6c", 0, 0, 0.102], ["Sr", "18h", 0.1654, 0.8346, 0.4159], ["Zn", "18h", 0.1722, 0.8278, 0.6669]], "relaxed_in": "r²SCAN", "starting_structure": "a calculated one from the Alexandria database"}, "ground_state": {"method": "r²SCAN", "program": "our DFT code", "energy_above_hull_meV_per_atom": 66, "magnetic_order": "ferromagnetic", "kind_of_order_is_decided_in_this_method": false}, "notes_on_the_results": {"notes": ["The remaining notes are on the crystal's structure and ground state.", "The magnetic order is undecided, since no order with opposed spins was tried."]}, "run_times": {"this_property": ["Our DFT code, r²SCAN single point with Bader charges (14 atoms, 196 k-points, spin-polarised): 2.6 min on 16 vCPUs (Intel Xeon)."]}}